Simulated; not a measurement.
{"formula": "Ag2SF", "space_group": "Imma", "property": "orbital make-up of the electronic states", "method": {"name": "r²SCAN, with Löwdin's projections of the states", "program": "our DFT code", "known_error": "In our tests on 61 crystals, our DFT code and VASP agreed within 0.05 eV on a centre and 1 point on a share nine times in ten, but another choice of orbitals often changes a share by 10 to 60% of itself, and typically moves a centre by 0.1 eV, or by 0.3 for an early metal's d and 0.7 for a metal's p."}, "notes": ["Our DFT code projects the states on free atoms' orbitals, made orthogonal by Löwdin's method, and our own script averages over energy, so counts and shares are approximate.", "A shell's centre is the mean energy of the middle 80% of its filled states, over all its element's atoms, and its marks are the means around their 10% and 90% points. Its count includes its share of the bonds, so a formally empty shell has one too.", "What a shell has below the lowest energy that is counted, as in the 2s bands of N, O and F, is left out, so its count can be short.", "Energies are from the Fermi level, and states are counted down to −12 eV. A shell may have gaps between its marks, so its centre is a mean and needn't be a level. Weight in a distant band can pull a mark far out, and the centre too.", "Densities of states are of both spins, and are converged to about 5%, except beside narrow peaks and in dips. Those at the Fermi level are averaged over about 0.1 eV, so beside a steep edge they take in its tail.", "The rest of the states lies in shells that aren't named, such as most elements' outer s, or in no orbital, as between the atoms. Most metals' empty p shells aren't projected on, so their neighbours' counts and shares take in part of that weight."], "values": {"filled_shells": {"Ag 4d": {"electrons_per_atom": 9.7, "centre_eV": -3.38, "lower_mark_eV": -5.3, "upper_mark_eV": -1.9}, "S 3p": {"electrons_per_atom": 4.7, "centre_eV": -3.44, "lower_mark_eV": -5.8, "upper_mark_eV": -0.7}, "F 2p": {"electrons_per_atom": 5.7, "centre_eV": -4.57, "lower_mark_eV": -5.9, "upper_mark_eV": -2.1}}, "states_at_the_fermi_level_per_eV_per_atom": 0.38, "mean_states_per_eV_per_atom_in_ranges_from_the_fermi_level": {"−1.5 to 0 eV": 0.46, "−0.3 to 0 eV": 0.34, "0 to 0.3 eV": 0.42, "0 to 1.5 eV": 0.17}, "shares_at_the_fermi_level_percent": {"S 3p": 53, "Ag 4d": 34, "F 2p": 5, "the rest": 7}, "states_at_the_fermi_level_per_eV_per_atom_of_its_element": {"Ag 4d": 0.26, "S 3p": 0.81, "F 2p": 0.079}}, "structure": {"cell": {"a": 5.13, "b": 5.166, "c": 9.824}, "sites": [["Ag", "4e", 0, 0.25, 0.1157], ["Ag", "4e", 0, 0.25, 0.6392], ["S", "4e", 0, 0.25, 0.3711], ["F", "4e", 0, 0.25, 0.8838]], "relaxed_in": "r²SCAN", "starting_structure": "a calculated one from the Alexandria database"}, "ground_state": {"method": "r²SCAN", "program": "our DFT code", "energy_above_hull_meV_per_atom": 9, "magnetic_order": "none"}, "notes_on_the_results": {"notes": ["Within 1.5 eV of the Fermi level the density of states, per eV and atom and averaged over about 0.1 eV, is highest (0.85) at the lower end of that range. Unaveraged, it is under 0.002, as in a gap or a very light band, from about +1.02 to +1.47 eV."]}, "run_times": {"this_property": ["Our DFT code, r²SCAN single point with density of states (8 atoms, 8×8×8 k-mesh, 15×15×15 k-mesh for the density of states): 19 s on 16 vCPUs (AMD EPYC)."]}}